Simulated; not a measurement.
{"material": "amorphous Si₅₈Ba₂₆Zr₁₆ oxide", "nominal_atomic_percent": {"Ba": 9.49, "O": 63.5, "Si": 21.17, "Zr": 5.84}, "how_its_cells_were_made": "The learned potential PET-MAD-S 1.6 cooled 6 melts of about 99 atoms (starting temperature 3800 to 4400 K) at 83 to 96 K/ps, with its pressure corrected to DFT's, to 45% of their starting temperature, and then to 300 K in a few ps. VASP, in r²SCAN+rVV10 without spin, then relaxed each glass's atoms and volume at 0 K. Springs kept the hot anions from pairing. So fast a quench leaves more disorder than a real glass has, and the composition may really crystallise or unmix.", "cell": "Number 4 of 6. One cell's values scatter about the glass's.", "atoms_in_the_cell": {"Ba": 10, "O": 62, "Si": 21, "Zr": 5}, "structure": {"method": "A learned potential's quench, last relaxed in r²SCAN+rVV10 by our DFT code.", "cubic_cell_side_angstrom": 11.344, "positions_angstrom": {"Ba": [[5.76, 7.39, 4.57], [6.73, 3.03, 9.36], [9.64, 4.97, 7.4], [0.49, 11.33, 7.65], [6.49, 3.19, 4.9], [10.34, 1.03, 3.63], [0.74, 8.5, 4.67], [5.16, 11.17, 10.87], [10.44, 2.4, 10.53], [8.49, 9.17, 1.52]], "O": [[10.13, 6.91, 0.52], [6.45, 1.86, 0.79], [4.92, 3.34, 7.41], [1.67, 2.4, 11.12], [4.69, 2.57, 2.88], [1.7, 11.11, 5.38], [7.07, 0.69, 6.53], [0.11, 8.83, 1.71], [4.21, 10.21, 5.86], [9.65, 9.96, 4.03], [2.21, 4.57, 9.93], [3.11, 4.29, 1.01], [5.91, 7.41, 9.78], [1.61, 7.39, 0.37], [0.8, 0.09, 1.0], [9.76, 0.79, 6.26], [4.59, 7.15, 0.68], [3.83, 1.47, 5.83], [7.8, 1.8, 3.28], [9.41, 5.58, 2.95], [0.04, 3.8, 3.56], [10.5, 4.28, 1.09], [5.76, 8.19, 7.2], [7.98, 5.39, 5.21], [7.34, 6.89, 0.6], [7.96, 10.74, 10.94], [8.6, 0.84, 8.73], [9.19, 1.64, 1.13], [2.52, 2.37, 7.89], [7.17, 9.63, 5.34], [3.3, 1.09, 1.28], [10.51, 6.38, 5.2], [2.44, 4.84, 3.91], [0.58, 6.16, 2.37], [9.44, 8.79, 6.4], [1.39, 4.85, 7.49], [8.44, 7.73, 4.13], [10.59, 7.46, 8.4], [6.29, 5.58, 7.89], [3.44, 9.5, 0.85], [4.82, 5.29, 5.64], [11.28, 2.73, 7.99], [1.08, 8.85, 7.15], [3.67, 0.16, 3.64], [9.33, 9.71, 8.84], [7.54, 3.87, 1.58], [8.79, 4.48, 10.16], [4.3, 2.85, 10.7], [8.21, 2.9, 7.16], [1.75, 6.99, 8.98], [2.07, 2.24, 3.31], [3.8, 5.65, 8.15], [1.27, 3.04, 5.66], [4.77, 0.77, 8.19], [5.81, 9.08, 2.06], [5.06, 5.22, 2.55], [0.69, 9.25, 9.74], [8.08, 7.37, 8.23], [2.43, 11.24, 10.44], [3.53, 7.78, 2.91], [5.81, 5.02, 11.04], [6.75, 10.24, 8.71]], "Si": [[5.92, 6.62, 11.21], [9.32, 8.36, 7.96], [8.67, 9.16, 4.99], [0.22, 7.28, 1.17], [1.56, 3.54, 4.15], [3.26, 0.01, 5.22], [8.15, 10.72, 9.37], [4.4, 8.5, 1.68], [2.02, 0.88, 0.3], [3.47, 1.54, 2.84], [10.84, 4.91, 2.52], [0.75, 8.16, 8.53], [7.82, 2.18, 1.72], [6.44, 7.2, 8.26], [9.1, 6.23, 4.46], [8.49, 1.31, 7.06], [2.29, 5.54, 8.65], [4.03, 1.92, 7.38], [1.26, 3.23, 7.28], [2.86, 3.52, 10.94], [4.9, 5.0, 7.17]], "Zr": [[8.73, 5.32, 0.53], [5.96, 10.39, 6.84], [1.51, 9.52, 0.2], [3.24, 5.81, 2.35], [5.35, 3.63, 1.2]]}}, "density": {"method": "The volume that VASP's r²SCAN+rVV10 gave after the learned potential's quench.", "known_error": "It was 4% from the measured density (root mean square) in 45 oxide glasses and dense films.", "g_per_cm3": 3.88}, "thermal_conductivity": {"method": "Calculated by the harmonic theory of Allen and Feldman, in r²SCAN+rVV10 without spin, by our plane-wave PAW DFT code. That relaxed the cell's atoms again at its volume, to 0.003 eV/Å, and found its force constants by perturbation theory, at 500 eV and Γ. They were interpolated to 4×4×4 wavevectors, with the long-ranged forces of the Born charges. A mode's diffusivity sums its couplings to the others by the heat flux, and we gave that sum's delta function a Gaussian's standard deviation of 1.3 meV, which is four spacings of the lower half of the modes. The modes have Bose–Einstein statistics, and the structure is frozen at every temperature. Anharmonicity, the long free paths of sound waves, any electrons' heat and a film's interfaces are left out.", "known_error": "It usually reads low, and it failed its check on films. For about 55 bulk oxide glasses at room temperature, it gave a median 0.8 of the measured value, and 0.65 to 1.1 for eight in ten. About a quarter of those were measured as diffusivities, which we multiplied by our own heat capacities. For 19 oxide and nitride films the median was 0.8 too, but that range was 0.5 to 1.6, and it predicted the changes between one laboratory's films no better than assuming none. In–Zn and In–Ga–Zn oxides read 0.45 to 0.75, and no oxide of Hf or Zr could be checked. Other temperatures are nearly unchecked, and the cold values can be much lower still, as Si₃N₄'s was at 100 K.", "cautions": ["Some of these results are doubtful; see the notes after them."], "at_300_k_w_per_m_k": 0.566, "along_x_y_and_z_at_300_k_w_per_m_k": [0.546, 0.615, 0.536], "by_temperature_w_per_m_k": {"100 K": 0.331, "150 K": 0.425, "200 K": 0.488, "250 K": 0.533, "300 K": 0.566, "400 K": 0.611, "500 K": 0.639, "600 K": 0.657}, "notes_on_the_results": {"cautions": ["In this cell, some interpolated modes away from Γ are imaginary, and are left out."]}}, "dielectric_response": {"method": "Perturbation theory in r²SCAN+rVV10 by our DFT code, on a shifted 2×2×2 mesh, with the ions' part from the harmonic modes at Γ. One soft mode can dominate that part in a cell.", "known_error": "These weren't themselves checked against measurements. In 356 oxide cells both constants were a median 2% above those of a method in VASP, whose static constant erred by about 25% against measured oxides. That one was 1.6 to 1.8 times too high for five of nine films with much La or Zr, and only 0.4 to 0.6 of the four highest measured constants, those of Nb₂O₅, SrTa₂O₆, LaLuO₃ and a bismuth borate.", "electronic_dielectric_constant": 2.85, "static_dielectric_constant": 10.4, "mean_born_charges_e": {"Ba": 2.68, "O": -1.86, "Si": 3.17, "Zr": 4.43}}, "run_times": ["r²SCAN+rVV10 relaxation, perturbation theory with a field and Allen–Feldman sums in our DFT code (98 atoms): 506 s on 16 vCPUs (Intel Xeon)."]}